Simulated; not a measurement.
{"material": "amorphous Zn₅₄In₄₆ oxide", "nominal_atomic_percent": {"In": 20.63, "O": 55.16, "Zn": 24.22}, "how_its_cells_were_made": "The learned potential PET-MAD-S 1.6 cooled 6 melts of about 97 atoms (starting temperature 2900 to 3100 K) at 63 to 610 K/ps, with its pressure corrected to DFT's, to 45% of their starting temperature, and then to 300 K in a few ps. VASP, in r²SCAN+rVV10 without spin, then relaxed each glass's atoms and volume at 0 K. Springs kept the hot anions from pairing. So fast a quench leaves more disorder than a real glass has, and the composition may really crystallise or unmix.", "cell": "Number 1 of 6. One cell's values scatter about the glass's.", "atoms_in_the_cell": {"In": 20, "O": 54, "Zn": 24}, "structure": {"method": "A learned potential's quench, last relaxed in r²SCAN+rVV10 by our DFT code.", "cubic_cell_side_angstrom": 10.722, "positions_angstrom": {"In": [[7.86, 5.13, 0.07], [8.4, 8.31, 6.1], [1.05, 1.01, 9.83], [1.14, 8.66, 8.15], [8.47, 2.88, 5.6], [2.25, 3.85, 10.39], [2.96, 3.25, 2.74], [9.97, 3.43, 8.29], [5.8, 0.49, 3.61], [1.16, 3.48, 5.43], [4.36, 10.56, 9.53], [6.43, 0.07, 6.7], [4.65, 8.02, 7.05], [3.65, 9.2, 1.78], [1.05, 0.72, 2.35], [10.38, 10.71, 6.32], [9.69, 8.83, 0.53], [2.9, 0.77, 5.36], [4.83, 5.73, 1.89], [8.93, 2.09, 0.91]], "O": [[5.59, 9.26, 8.44], [8.3, 2.37, 7.6], [10.42, 7.74, 6.9], [3.29, 2.78, 6.06], [1.87, 5.35, 6.06], [3.7, 7.86, 5.19], [3.1, 9.15, 10.54], [10.43, 7.12, 1.69], [2.79, 0.81, 8.69], [6.46, 4.36, 1.46], [3.28, 7.19, 2.35], [4.87, 6.66, 10.69], [8.88, 6.78, 4.73], [7.69, 7.14, 7.81], [9.57, 5.18, 9.37], [3.99, 4.85, 3.78], [7.36, 1.12, 2.26], [10.64, 7.8, 9.68], [3.66, 4.14, 8.84], [7.41, 1.04, 4.98], [3.92, 3.87, 1.0], [8.42, 3.84, 3.73], [7.76, 7.23, 0.24], [0.35, 10.42, 0.68], [6.79, 4.55, 9.04], [4.94, 6.01, 7.36], [10.49, 1.94, 5.82], [9.46, 4.12, 1.05], [1.19, 3.02, 8.79], [0.98, 7.22, 4.17], [1.7, 9.98, 6.15], [1.91, 1.93, 3.94], [5.43, 1.36, 8.09], [1.83, 5.79, 0.26], [6.65, 4.31, 5.67], [1.8, 2.16, 0.94], [4.76, 0.03, 5.37], [7.98, 9.85, 10.23], [6.31, 6.69, 3.16], [0.11, 10.44, 8.38], [9.67, 9.62, 4.71], [4.88, 0.6, 0.69], [2.45, 10.11, 3.23], [7.05, 2.1, 10.57], [8.38, 10.18, 7.21], [6.37, 8.7, 5.76], [8.63, 9.17, 2.34], [10.01, 4.43, 6.32], [1.17, 4.46, 3.28], [5.57, 9.33, 2.64], [9.95, 1.65, 2.7], [9.75, 1.75, 9.79], [5.04, 2.43, 3.41], [2.81, 7.46, 8.22]], "Zn": [[10.7, 6.21, 5.66], [1.96, 8.77, 4.64], [6.79, 0.18, 0.58], [4.88, 3.67, 5.12], [3.03, 5.48, 7.52], [1.44, 6.41, 2.32], [5.37, 8.07, 4.2], [6.76, 2.62, 8.72], [10.15, 3.86, 2.83], [3.03, 7.22, 10.26], [6.84, 5.46, 7.24], [6.88, 3.08, 2.85], [7.49, 5.54, 4.23], [8.76, 0.17, 3.49], [5.08, 5.38, 9.33], [3.64, 2.39, 7.94], [9.86, 7.93, 3.44], [8.89, 0.25, 8.89], [7.03, 8.22, 9.4], [7.15, 8.0, 1.97], [5.37, 2.63, 0.69], [10.65, 6.02, 0.06], [9.51, 6.81, 8.37], [2.85, 6.2, 4.56]]}}, "density": {"method": "The volume that VASP's r²SCAN+rVV10 gave after the learned potential's quench.", "known_error": "It was 4% from the measured density (root mean square) in 45 oxide glasses and dense films.", "g_per_cm3": 6.37}, "thermal_conductivity": {"method": "Calculated by the harmonic theory of Allen and Feldman, in r²SCAN+rVV10 without spin, by our plane-wave PAW DFT code. That relaxed the cell's atoms again at its volume, to 0.003 eV/Å, and found its force constants by perturbation theory, at 500 eV and Γ. They were interpolated to 4×4×4 wavevectors, with the long-ranged forces of the Born charges. A mode's diffusivity sums its couplings to the others by the heat flux, and we gave that sum's delta function a Gaussian's standard deviation of 0.95 meV, which is four spacings of the lower half of the modes. The modes have Bose–Einstein statistics, and the structure is frozen at every temperature. Anharmonicity, the long free paths of sound waves, any electrons' heat and a film's interfaces are left out.", "known_error": "It usually reads low, and it failed its check on films. For about 55 bulk oxide glasses at room temperature, it gave a median 0.8 of the measured value, and 0.65 to 1.1 for eight in ten. About a quarter of those were measured as diffusivities, which we multiplied by our own heat capacities. For 19 oxide and nitride films the median was 0.8 too, but that range was 0.5 to 1.6, and it predicted the changes between one laboratory's films no better than assuming none. In–Zn and In–Ga–Zn oxides read 0.45 to 0.75, and no oxide of Hf or Zr could be checked. Other temperatures are nearly unchecked, and the cold values can be much lower still, as Si₃N₄'s was at 100 K.", "at_300_k_w_per_m_k": 0.796, "along_x_y_and_z_at_300_k_w_per_m_k": [0.784, 0.81, 0.793], "by_temperature_w_per_m_k": {"100 K": 0.467, "150 K": 0.602, "200 K": 0.693, "250 K": 0.754, "300 K": 0.796, "400 K": 0.845, "500 K": 0.871, "600 K": 0.887}}, "dielectric_response": {"method": "Perturbation theory in r²SCAN+rVV10 by our DFT code, on a shifted 2×2×2 mesh, with the ions' part from the harmonic modes at Γ. One soft mode can dominate that part in a cell.", "known_error": "These weren't themselves checked against measurements. In 356 oxide cells both constants were a median 2% above those of a method in VASP, whose static constant erred by about 25% against measured oxides. That one was 1.6 to 1.8 times too high for five of nine films with much La or Zr, and only 0.4 to 0.6 of the four highest measured constants, those of Nb₂O₅, SrTa₂O₆, LaLuO₃ and a bismuth borate.", "electronic_dielectric_constant": 4.61, "static_dielectric_constant": 15.0, "mean_born_charges_e": {"In": 3.2, "O": -2.14, "Zn": 2.14}}, "notes_on_the_results": {"remarks": ["1 of the 6 melts showed Bragg peaks at first, and ended amorphous only when cooled again, faster."]}, "run_times": ["r²SCAN+rVV10 relaxation, perturbation theory with a field and Allen–Feldman sums in our DFT code (98 atoms): 633 s on 16 vCPUs (AMD EPYC)."]}